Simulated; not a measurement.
{"formula": "BiTiS2", "space_group": "R-3m", "property": "relaxed structure and formation energy", "method": {"name": "r²SCAN", "program": "dft", "known_error": "On compounds other than oxides and halides in our tests, it missed measured formation enthalpies by 0.06 eV per atom and volumes by 1.6% on average. Its competing phases and elements may have used any of our builds. Put on one zero, their energies agreed within 0.13 meV per atom in nine of ten, but about one magnetic run in fifty ended in another state."}, "notes": ["A learned potential took the relaxation's first steps, and DFT finished it. No distortion of lower symmetry was looked for, except any that an order of spins or orbitals brings, so the crystal may be unstable against one.", "The values with spin–orbit coupling rest on a further run, with no atom moved. All the others leave it out.", "The hull is built from a list of measured and predicted phases of these elements, in the same method. Most of those were relaxed by a learned potential and then loosely by DFT, which in a few left the potential's cell as it was.", "In our tests the cohesive energies of 22 transition metals missed by 0.4 eV per atom on average, and a compound carries its elements' errors in proportion.", "Without spin–orbit coupling, which lowers free atoms of Tl, Pb, Bi and Po, the cohesive energy is too high.", "The states at the Fermi level are averaged over about 0.1 eV.", "Our list of phases has no other structure of this formula, so none was compared."], "values": {"formation_energy_eV_per_atom": -1.088, "energy_above_hull_meV_per_atom": 35, "cohesive_energy_eV_per_atom": 4.31, "band_gap_eV": 0.0, "states_at_fermi_level_per_eV_per_atom": 0.55, "unenhanced_sommerfeld_coefficient_mJ_per_K2_per_mol_of_atoms": 1.29, "density_g_per_cm3": 6.07, "volume_Å3_per_atom": 21.96, "magnetic_order": "none", "formation_energy_with_spin_orbit_eV_per_atom": -1.092, "band_gap_with_spin_orbit_eV": 0.0, "states_at_fermi_level_with_spin_orbit_per_eV_per_atom": 0.5, "dimensions_of_bonding": 3, "is_polar": false, "nearest_neighbours_Å": {"Ti–S": 2.45, "Bi–S": 2.85}, "neighbours": {"Bi": "2 S at 2.85 Å (180° apart)", "Ti": "6 S at 2.45 Å and 6 Ti at 3.44 Å [TiS₆ octahedron]", "S": "3 Ti at 2.45 Å and 1 Bi at 2.85 Å"}, "shortest_distances_of_other_pairs_Å": {"Bi–Bi": 3.44}, "lowest_mixture_of_other_formulas": [{"formula": "TiS2", "space_group": "P-3m1", "share_of_atoms": 0.75, "formation_energy_eV_per_atom": -1.498, "structure_is_from": "the Materials Project"}, {"formula": "Bi", "share_of_atoms": 0.25}], "energy_above_that_mixture_meV_per_atom": 35}, "structure": {"cell": {"a": 3.444, "c": 25.653}, "sites": [["Bi", "3a", 0, 0, 0], ["Ti", "3b", 0, 0, 0.5], ["S", "6c", 0, 0, 0.1112]], "relaxed_in": "r²SCAN", "before_relaxation": {"source": "a calculated one from the Alexandria database", "space_group": "R-3m", "cell": {"a": 3.441, "c": 25.834}, "sites": [["Bi", "3a", 0, 0, 0], ["Ti", "3b", 0, 0, 0.5], ["S", "6c", 0, 0, 0.111]]}}, "notes_on_the_results": {"notes": ["Through its 6 S, Ti shares edges with 6 Ti. That count leaves out Bi.", "The formation energy is relative to rhombohedral Bi, ω-Ti (lower in r²SCAN than its usual form) and orthorhombic S₈.", "The relaxed crystal is itself among the listed phases, one from Alexandria.", "Weak moments appear on a coarse mesh of k-points, but not on the finest."]}, "run_times": {"relaxation_and_ground_state": ["The learned potential PET-MAD, first guess at the structure, which DFT may not use (4 atoms): 9 s on 4 vCPUs (Intel Xeon).", "r²SCAN single point, 9 runs: from 7 s (4 atoms, 98 k-points, spin-polarised) to 15 s (8 atoms, 361 k-points, spin-polarised, light settings) on 4 vCPUs (AMD EPYC), summing to 80 s.", "r²SCAN single point, 2 runs (8 atoms, 392 k-points, spin-polarised, light settings): 9 to 10 s each on 16 vCPUs (AMD EPYC).", "r²SCAN relaxation (4 atoms, 512 k-points, spin-polarised, 4 steps): 15 s on 4 vCPUs (AMD EPYC).", "r²SCAN relaxation, 2 runs (4 atoms, 2,700 k-points, spin-polarised, 6 steps): 19 to 20 s each on 16 vCPUs (AMD EPYC).", "r²SCAN single point with band energies (4 atoms, 675 k-points, bands at 267 k-points): 16 s on 4 vCPUs (AMD EPYC).", "r²SCAN single point with density of states (4 atoms, 2,000 k-points): 17 s on 4 vCPUs (AMD EPYC).", "r²SCAN+SOC single point with density of states (4 atoms, 2,000 k-points): 14 s on 16 vCPUs (AMD EPYC).", "Together these used 28 vCPU-minutes."]}}